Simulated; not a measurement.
{"reaction": "SiH3(SMe) → SiH3 + SMe", "what": "Loss of SMe from (methanethiolato)silane as a radical, in the gas", "ligands": {"SMe": "methanethiolato"}, "about": "Each species is calculated as one uncharged molecule in vacuum, in its lowest form found, whatever its form in a real solid, liquid or vapour. Molecules are chosen to fill series, and some have never been made.", "series": ["Loss of SMe from MH3(SMe) as a radical, in the gas", "Loss of X from SiH3X as a radical, in the gas", "Loss of SMe from Si(SMe)Z3 as a radical, in the gas"], "method": {"program": "The DFT code, in Gaussian basis sets, with all electrons and scalar relativity (X2C).", "structures": "Shapes, conformers and spins were searched with the learned potential OrbMol-v2. The lowest few of each spin were then relaxed in PBE0-D3(BJ), which also gave the harmonic vibrations. That used x2c-TZVPPall on C and H, and the energies' basis on other atoms.", "energies": "Single points on those structures, each with a search for lower electronic states, in x2c-TZVPPall (quadruple zeta from K on) with added diffuse functions, and with no counterpoise correction. Open shells are unrestricted, and so is a singlet where that lowers it. Each species has the spin that is lowest in ωB97M-V, which is the main method. ωB97M(2) is a double hybrid.", "CCSD(T)": "On restricted Hartree–Fock orbitals, in x2c-TZVPPall, plus MP2's change on going to x2c-QZVPPall with added diffuse functions. Hf to Hg instead have cc-pwCVTZ-PP and cc-pwCVQZ-PP, with core potentials. The valence is correlated, with any shells just under it, and the rest is frozen. It isn't extrapolated to a complete basis.", "thermal_terms": "An ideal gas at 1 bar, of rigid rotors with PBE0-D3(BJ)'s unscaled harmonic vibrations. The entropy of modes under about 100 cm⁻¹ is damped by Grimme's formula. Only one conformer counts, so entropies and free energies of floppy molecules are rough. All the methods share these terms, and the spin–orbit shift.", "charges_and_bond_orders": "Intrinsic charges and spin populations come from the DFT code's own form of intrinsic atomic orbitals, and bond orders are Wiberg–Mayer indices in similar orbitals.", "spin_orbit_coupling": "Only degenerate radicals' first-order lowering is counted, from their PBE0 orbitals, or for a free atom from the DFT code's built-in PBE atom."}, "check_against_measurements": "This reaction counts as unchecked, as the check had too few cases like it. On 36 measured main-group bond enthalpies (nearly all to H, halogens or alkyls, and none of them to Ga or In), ωB97M-V is off by a mean of 10 kJ/mol (3.1%), and passes the marks that were set beforehand.", "check_of_the_search": "Of 139 random reactions that were searched again, with 2.5 times the effort and other random starts, 0 of 263 species and 2 of 32 saddles came out over 4 kJ/mol lower. The largest fall in a barrier was 41 kJ/mol (13%). The reaction enthalpies moved by a mean of 0.1 kJ/mol (0.04%). That leaves out 1 whose repeat hadn't ended.", "products_less_reactants": {"enthalpy_at_298_K_kJ_per_mol": {"ωB97M-V": 353.1, "PBE0-D3(BJ)": 339.5, "r²SCAN-D4": 330.7, "ωB97M(2)": 352.3, "CCSD(T)": 345.7}, "agreement": "The 5 values agree on its sign. They span 22 kJ/mol, or 6% of ωB97M-V's.", "its_parts_kJ_per_mol": {"ωB97M-V electronic energy": 369.4, "spin–orbit shift": -2.2, "PBE0-D3(BJ) zero-point energy": -18.6, "heating to 298 K": 4.6}, "PBE0-D3(BJ)_entropy_at_298_K_J_per_mol_K": 150, "ωB97M-V_Gibbs_energy_at_1_bar_kJ_per_mol": {"298 K": 308, "500 K": 277, "700 K": 246}, "D3(BJ)_dispersion's_part_of_PBE0's_value_kJ_per_mol": 7.7}, "the_broken_bond_in_PBE0-D3(BJ)": {"ligand": "SMe", "distances_Å": {"Si–S": 2.125}, "bond_order": 1.0, "relaxed_force_constant_N_per_m": 251, "ligand's_intrinsic_charge_e": -0.19, "ligand's_Bader_charge_e": -0.68, "electronic_energy_to_part_the_unrelaxed_fragments_kJ_per_mol": 357, "their_relaxation_afterwards_kJ_per_mol": {"the rest": -1, "the ligand": -1}}, "ceilings_on_the_rate": {"method": "A rough ceiling, as no path was searched: the equilibrium constant, times the rate at which the two products would rejoin if every collision of hard spheres 5 Å across did so, and at most kT/h. A barrier to rejoining, a change of spin or the need to line up makes the real rate lower, perhaps by powers of ten. It's the forward rate alone, in the high-pressure limit, so a small molecule at a reactor's pressure can be far slower, and a surface far faster. The rates aren't checked against measurements, and an error of 10 kJ/mol changes one 8-fold at 300 °C. The methods share their entropies, whose error can be tenfold too, and isn't in the spread.", "200 °C": {"log10_of_the_rate_per_s": {"ωB97M-V": -21.1, "PBE0-D3(BJ)": -19.6, "r²SCAN-D4": -18.6, "ωB97M(2)": -21.0, "CCSD(T)": -20.3}, "spread_across_methods_in_powers_of_ten": 2.5, "in_ωB97M-V": {"set_by": "the products' parting", "ΔH_kJ_per_mol": 353, "log10_of_the_prefactor_of_exp(−ΔH/RT)_per_s": 17.9}}, "300 °C": {"log10_of_the_rate_per_s": {"ωB97M-V": -14.3, "PBE0-D3(BJ)": -13.1, "r²SCAN-D4": -12.3, "ωB97M(2)": -14.3, "CCSD(T)": -13.7}, "spread_across_methods_in_powers_of_ten": 2.0, "in_ωB97M-V": {"set_by": "the products' parting", "ΔH_kJ_per_mol": 352, "log10_of_the_prefactor_of_exp(−ΔH/RT)_per_s": 17.8}}, "400 °C": {"log10_of_the_rate_per_s": {"ωB97M-V": -9.6, "PBE0-D3(BJ)": -8.5, "r²SCAN-D4": -7.8, "ωB97M(2)": -9.5, "CCSD(T)": -9.0}, "spread_across_methods_in_powers_of_ten": 1.7, "in_ωB97M-V": {"set_by": "the products' parting", "ΔH_kJ_per_mol": 352, "log10_of_the_prefactor_of_exp(−ΔH/RT)_per_s": 17.7}}}, "species": [{"species": "SiH3(SMe)", "name": "(methanethiolato)silane", "formula": "CH6SSi", "spin": "singlet", "starts_relaxed": {"by the learned potential": 16, "by DFT, until clearly higher": 1}, "in_PBE0-D3(BJ)": {"bonds_to_the_centre": [{"ligand": "H", "count": 3, "distances_Å": {"Si–H": 1.482}, "bond_order": 0.96, "relaxed_force_constant_N_per_m": 287, "ligand's_intrinsic_charge_e": -0.1}, {"ligand": "SMe", "count": 1, "distances_Å": {"Si–S": 2.125}, "bond_order": 1.0, "relaxed_force_constant_N_per_m": 251, "ligand's_intrinsic_charge_e": -0.19}], "angles_degrees": {"H–Si–H": [108, 110], "H–Si–S": [106, 111]}, "centre's_charge_e": {"intrinsic": 0.56, "Bader": 2.68}, "dipole_moment_D": 1.43, "highest_filled_level_eV": -6.96, "orbital_gap_eV": 6.67, "zero_point_energy_kJ_per_mol": 167.4, "entropy_at_298_K_J_per_mol_K": 311, "strongest_harmonic_infrared_bands_[cm⁻¹,km/mol]": [[909, 256], [920, 40], [957, 61], [2205, 190], [2242, 85]], "atoms_Å": "Si 0.000 0.000 0.000; H 1.343 0.265 -0.569; H -0.753 1.273 0.153; H 0.126 -0.623 1.344; C -2.564 -1.485 -0.479; S -0.983 -1.308 -1.356; H -3.067 -0.524 -0.382; H -3.184 -2.149 -1.080; H -2.418 -1.932 0.503"}}, {"species": "SiH3", "name": "silyl radical", "formula": "H3Si", "spin": "doublet", "⟨S²⟩_in_ωB97M-V": 0.751, "starts_relaxed": {"by the learned potential": 16, "by DFT, until clearly higher": 3}, "in_PBE0-D3(BJ)": {"bonds_to_the_centre": [{"ligand": "H", "count": 3, "distances_Å": {"Si–H": 1.485}, "bond_order": 0.98, "relaxed_force_constant_N_per_m": 282, "ligand's_intrinsic_charge_e": -0.1}], "angles_degrees": {"H–Si–H": [111]}, "centre's_charge_e": {"intrinsic": 0.3, "Bader": 2.0}, "centre's_intrinsic_spin_population": 1.01, "dipole_moment_D": 0.01, "highest_filled_level_eV": -6.4, "orbital_gap_eV": 3.84, "zero_point_energy_kJ_per_mol": 55.4, "entropy_at_298_K_J_per_mol_K": 217, "strongest_harmonic_infrared_bands_[cm⁻¹,km/mol]": [[746, 54], [925, 114], [2195, 7], [2235, 209]], "atoms_Å": "Si 0.000 0.000 0.000; H 1.078 -0.775 -0.666; H 0.330 1.447 0.047; H -0.283 -0.531 1.358"}}, {"species": "SMe", "name": "methanethiyl radical", "formula": "CH3S", "smiles": "C[S]", "spin": "doublet", "⟨S²⟩_in_ωB97M-V": 0.753}], "run_times": ["search over shapes, conformers and spins, with the learned potential OrbMol-v2, 3 runs (4 to 9 atoms): 11 to 14 s each on 4 vCPUs (AMD EPYC, Intel Xeon).", "PBE0-D3(BJ) relaxations and vibrations, in the DFT code, 3 runs (4 to 9 atoms): 10 to 41 s each on 4 vCPUs (AMD EPYC).", "single points in four functionals, with PBE0's charges and bond orders, in the DFT code, 3 runs (4 to 9 atoms): 11 to 36 s each on 4 vCPUs (AMD EPYC).", "CCSD(T) in a triple-zeta basis, and MP2 in a quadruple-zeta one, in the DFT code (9 atoms): 18 s on 8 vCPUs (AMD EPYC).", "CCSD(T) in a triple-zeta basis, and MP2 in a quadruple-zeta one, in the DFT code, 2 runs (4 to 5 atoms): 4 to 15 s each on 4 vCPUs (AMD EPYC).", "PBE0-D3(BJ) single points of the two unrelaxed fragments, in the DFT code (5 atoms): 6 s on 4 vCPUs (AMD EPYC)."]}